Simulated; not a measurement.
{"material": "amorphous SiO₂/largely crystalline HfO₂ with an oxide layer of 75% Ba and 25% Mg", "family": "dipole layers between amorphous silica and largely crystalline hafnia", "design": {"dopant": "Ba", "codopant": "Mg", "share": 25}, "added_cations_1e14_per_cm2": {"Ba": 5.44, "Mg": 1.81}, "method": "Learned potentials made this structure. NEP89 quenched the two films, and PET-MAD relaxed them, and then, with every mass set to 25 u, melted the middle of the stack at 5000 K, held it at 3200 K for 4.5 ps, cooled it to 1400 K in 9 ps and then to 100 K, and relaxed it. r²SCAN at 500 eV (PAW, Γ point, dipole correction) then relaxed it for up to 12 steps, towards 0.12 eV/Å. Atoms tagged 0 stayed where the potentials put them, and those tagged 2 moved as one body. The undoped stacks' and crystalline oxides' values were calculated beforehand in the DFT code, with the same PAW files. A threshold shift is the vacuum step of a blank, which is the same stack with a layer of HfO₂, less this stack's.", "check_against_measurements": "This method missed its check: for six elements, differences between mean shifts were 0.32 V off, where 0.25 was allowed and predicting no change gives 0.44. That supports a large change's direction, and not its size. The other quantities are unchecked. No measured shift was compared for Ba.", "limits": "There is no silicon channel, gate metal or fixed charge, and the layer was put at the interface by hand. The potentials have no explicit long-range electrostatics. PET-MAD's energies favour large dipoles more than r²SCAN's do, so it probably exaggerates differences between layers. The slab's free faces can set its gap. The melt's height is fixed by an assumed volume for each oxide, which the added thickness mostly repeats.", "note": "This is one small glass. Its step scatters from glass to glass by 0.6 to 1.2 V, depending on the layer, so only the mean of many is a prediction. A state's shares are as the DFT code divides it among the atoms, and another division would give other shares.", "zero_of_the_shifts": "The blank only adds HfO₂ to HfO₂, which should shift nothing, yet its vacuum step lies 0.26 ± 0.05 V from that of the stack with no layer, for an unknown cause. So the zero of these shifts is unsure by about that much, and those from the blank were mostly more negative than the measured ones.", "threshold_shift_of_all_cells_V": {"mean": -1.314, "standard_error": 0.082, "cells": 126, "mean_from_the_stack_with_no_layer": -1.048}, "r2SCAN": {"vacuum_step_hafnia_less_silica_eV": 0.508, "slab_gap_eV": 3.273, "highest_filled_state_shares": {"Si": 0.0, "O": 0.94, "Hf": 0.04, "Ba": 0.01, "Mg": 0.01}, "lowest_empty_state_shares": {"Si": 0.05, "O": 0.55, "Hf": 0.16, "Ba": 0.23, "Mg": 0.01}, "threshold_shift_V": -1.988, "largest_force_left_eV_per_angstrom": 0.226, "dopants": {"Ba": {"effective_coordination_number": 4.47, "oxygen_bond_angstrom": 2.642, "share_of_its_oxygens_on_Si": 0.67, "share_of_its_oxygens_on_Hf": 0.48}, "Mg": {"effective_coordination_number": 4.47, "oxygen_bond_angstrom": 1.996, "share_of_its_oxygens_on_Si": 0.11, "share_of_its_oxygens_on_Hf": 0.89}}, "Si_O_Si_bridges": 42, "oxygens_on_one_Si": 12, "O_O_bonds": 0}, "structure_from_the_learned_potentials": {"cell_angstrom": [10.5, 10.5, 29.0], "elements": "Si O Si O O O O O O Si O O Si O O O Si O O O Si O O O Si O O O O O Si O Si Si Si Si Si Si O O O O O Si Si O O O Si O O Si O Si Si O O Si O Si O O O O Si O O O O O Si O O Hf O O O O O O O O Hf Hf O Hf O O Hf O O O O O O O O O Hf Hf Hf Hf Hf Hf Hf O Hf O O O O O Hf Hf Hf Hf O O O Hf O O O Hf O O O Hf O O O O O Hf Hf O O O O Hf O Hf O O O Ba Ba O O Ba O O O Mg Ba O Ba O Mg Ba", "tags": "0010100110000100011111110000010100001110001101101101011001100100011011102112212211121121212121122212121112211112112122112222112222121221121212211111111111111111", "positions_angstrom": [[4.132, 8.754, 5.774], [2.688, 8.373, 5.073], [0.401, 0.658, 12.669], [7.721, 10.191, 6.136], [9.701, 10.263, 11.964], [3.812, 10.216, 6.382], [1.936, 1.716, 5.893], [4.173, 3.296, 9.996], [4.27, 9.68, 11.449], [5.612, 3.394, 6.486], [0.353, 2.418, 7.983], [10.269, 0.332, 6.489], [8.254, 7.881, 8.31], [9.334, 2.586, 10.161], [8.756, 3.938, 7.745], [3.432, 5.638, 8.193], [9.342, 2.672, 8.576], [1.829, 10.403, 12.592], [1.754, 3.383, 9.731], [6.63, 2.612, 10.497], [4.102, 8.069, 11.223], [6.091, 5.191, 10.005], [8.613, 3.393, 12.563], [2.385, 4.825, 12.003], [0.407, 1.832, 6.444], [3.043, 1.366, 8.162], [9.001, 9.326, 8.293], [4.945, 4.82, 6.063], [0.233, 7.231, 5.394], [9.485, 8.47, 13.912], [9.237, 6.753, 5.833], [3.418, 7.867, 9.741], [8.638, 3.799, 6.118], [2.546, 6.866, 8.818], [3.883, 5.871, 6.638], [1.753, 7.31, 5.92], [1.568, 4.69, 10.665], [8.025, 4.728, 13.345], [5.664, 7.487, 11.194], [9.83, 2.774, 5.617], [2.514, 5.866, 5.742], [5.71, 3.415, 8.091], [10.482, 4.66, 11.192], [3.338, 0.426, 12.066], [7.04, 8.724, 5.917], [7.462, 5.81, 12.159], [4.192, 1.12, 13.182], [8.46, 1.379, 8.098], [5.736, 3.6, 9.683], [0.44, 2.22, 12.218], [4.424, 7.41, 6.663], [9.041, 9.945, 13.562], [5.634, 8.903, 5.112], [6.819, 6.411, 10.762], [9.831, 3.225, 11.544], [9.16, 6.843, 7.456], [8.917, 5.226, 5.405], [2.973, 2.3, 9.56], [7.885, 7.27, 9.804], [3.354, 1.25, 6.594], [6.888, 8.104, 7.438], [1.488, 6.117, 9.812], [7.098, 3.296, 5.821], [4.581, 2.198, 6.082], [8.854, 0.055, 7.248], [2.869, 1.202, 10.72], [6.808, 4.13, 14.256], [1.863, 7.658, 7.54], [7.518, 10.354, 13.57], [3.282, 7.418, 12.407], [5.788, 6.906, 16.464], [8.114, 7.74, 5.17], [9.161, 1.581, 23.873], [6.77, 3.548, 16.342], [8.073, 6.904, 18.453], [6.352, 1.579, 23.923], [9.162, 5.083, 23.87], [8.055, 8.621, 20.318], [1.422, 3.33, 22.111], [3.917, 8.58, 23.874], [2.792, 8.56, 20.182], [8.045, 4.977, 20.269], [1.502, 8.708, 18.373], [10.456, 10.328, 23.5], [2.832, 1.583, 20.323], [4.216, 3.352, 19.736], [3.912, 1.586, 23.869], [2.77, 5.11, 20.225], [7.789, 1.58, 22.4], [8.061, 1.645, 20.089], [3.953, 6.829, 21.914], [2.815, 10.432, 18.298], [9.168, 8.582, 23.874], [0.059, 8.636, 19.952], [6.732, 1.649, 16.431], [3.909, 5.083, 23.875], [6.351, 5.079, 23.924], [3.947, 3.337, 21.914], [6.809, 5.259, 18.705], [5.206, 6.83, 23.5], [6.802, 8.67, 18.628], [2.54, 5.081, 22.398], [9.364, 3.271, 19.701], [9.542, 6.862, 19.855], [4.084, 6.874, 19.822], [6.672, 3.33, 22.11], [10.459, 6.83, 23.495], [5.314, 5.133, 20.045], [0.327, 10.464, 18.216], [5.281, 1.671, 19.693], [8.116, 10.158, 18.257], [9.198, 3.329, 21.916], [1.509, 5.035, 18.468], [1.53, 1.566, 18.771], [7.789, 5.08, 22.4], [4.233, 10.352, 19.736], [9.201, 10.329, 21.916], [1.102, 5.081, 23.921], [0.261, 3.136, 18.067], [9.413, 10.356, 19.773], [1.102, 1.579, 23.927], [6.358, 8.582, 23.925], [6.675, 10.329, 22.108], [5.201, 3.33, 23.498], [6.641, 8.275, 16.373], [2.848, 6.754, 18.238], [6.677, 6.832, 22.113], [5.209, 10.328, 23.498], [1.425, 10.331, 22.112], [3.952, 10.327, 21.917], [1.518, 8.338, 16.427], [9.202, 6.832, 21.914], [1.514, 5.17, 16.358], [2.544, 8.581, 22.4], [2.538, 1.581, 22.401], [5.498, 10.142, 18.129], [2.768, 3.257, 18.337], [1.428, 6.832, 22.106], [0.034, 4.97, 19.925], [10.452, 3.329, 23.5], [5.476, 3.836, 17.82], [7.793, 8.58, 22.401], [1.108, 8.579, 23.923], [5.335, 8.542, 20.072], [0.324, 6.813, 18.29], [4.445, 5.192, 13.239], [6.932, 0.357, 11.103], [10.177, 0.589, 14.155], [9.25, 5.323, 14.193], [5.419, 10.363, 15.289], [8.124, 3.76, 17.866], [0.092, 1.632, 20.164], [5.47, 6.887, 18.119], [2.65, 6.788, 16.294], [9.41, 7.246, 16.136], [6.853, 5.68, 16.434], [0.153, 3.348, 15.476], [4.488, 6.718, 15.538], [6.79, 1.2, 18.433], [0.663, 7.188, 12.494]]}, "structure_after_r2SCAN": {"cell_angstrom": [10.5, 10.5, 29.0], "elements": "Si O Si O O O O O O Si O O Si O O O Si O O O Si O O O Si O O O O O Si O Si Si Si Si Si Si O O O O O Si Si O O O Si O O Si O Si Si O O Si O Si O O O O Si O O O O O Si O O Hf O O O O O O O O Hf Hf O Hf O O Hf O O O O O O O O O Hf Hf Hf Hf Hf Hf Hf O Hf O O O O O Hf Hf Hf Hf O O O Hf O O O Hf O O O Hf O O O O O Hf Hf O O O O Hf O Hf O O O Ba Ba O O Ba O O O Mg Ba O Ba O Mg Ba", "tags": "0010100110000100011111110000010100001110001101101101011001100100011011102112212211121121212121122212121112211112112122112222112222121221121212211111111111111111", "positions_angstrom": [[4.132, 8.754, 5.774], [2.688, 8.373, 5.073], [0.399, 0.76, 12.748], [7.721, 10.191, 6.136], [9.691, 10.477, 11.954], [3.812, 10.216, 6.382], [1.936, 1.716, 5.893], [4.395, 2.944, 10.093], [4.153, 9.771, 11.353], [5.612, 3.394, 6.486], [0.353, 2.418, 7.983], [10.269, 0.332, 6.489], [8.254, 7.881, 8.31], [9.509, 2.549, 10.151], [8.756, 3.938, 7.745], [3.432, 5.638, 8.193], [9.342, 2.672, 8.576], [1.846, 10.53, 12.733], [1.964, 3.532, 9.611], [6.984, 3.08, 10.402], [4.036, 8.16, 11.161], [5.807, 5.363, 9.911], [8.644, 3.426, 12.513], [2.509, 4.817, 11.957], [0.407, 1.832, 6.444], [3.043, 1.366, 8.162], [9.001, 9.326, 8.293], [4.945, 4.82, 6.063], [0.233, 7.231, 5.394], [9.32, 8.568, 13.71], [9.237, 6.753, 5.833], [3.452, 7.907, 9.65], [8.638, 3.799, 6.118], [2.546, 6.866, 8.818], [3.883, 5.871, 6.638], [1.753, 7.31, 5.92], [1.643, 4.731, 10.654], [7.985, 4.785, 13.188], [5.6, 7.585, 11.211], [9.83, 2.774, 5.617], [2.514, 5.866, 5.742], [5.71, 3.415, 8.091], [10.564, 4.664, 11.172], [3.252, 0.51, 11.995], [7.04, 8.724, 5.917], [7.376, 5.813, 12.012], [4.264, 1.285, 12.92], [8.46, 1.379, 8.098], [5.776, 3.726, 9.658], [0.499, 2.332, 12.33], [4.424, 7.41, 6.663], [8.97, 10.099, 13.498], [5.634, 8.903, 5.112], [6.689, 6.484, 10.687], [9.893, 3.241, 11.535], [9.16, 6.843, 7.456], [8.917, 5.226, 5.405], [3.007, 2.283, 9.557], [7.824, 7.259, 9.76], [3.354, 1.25, 6.594], [6.888, 8.104, 7.438], [1.497, 6.171, 9.833], [7.098, 3.296, 5.821], [4.581, 2.198, 6.082], [8.854, 0.055, 7.248], [2.608, 1.215, 10.678], [6.763, 4.2, 14.076], [1.863, 7.658, 7.54], [7.468, 10.574, 13.6], [3.164, 7.529, 12.314], [5.671, 7.223, 16.258], [8.114, 7.74, 5.17], [9.057, 1.904, 23.637], [6.722, 3.786, 16.182], [7.958, 7.193, 18.222], [6.248, 1.901, 23.688], [9.058, 5.406, 23.635], [7.966, 8.922, 20.082], [1.318, 3.652, 21.876], [3.814, 8.902, 23.638], [2.688, 8.89, 19.926], [7.944, 5.288, 20.032], [1.384, 9.044, 18.132], [10.352, 10.651, 23.264], [2.732, 1.899, 20.081], [4.12, 3.655, 19.51], [3.808, 1.909, 23.633], [2.665, 5.424, 19.971], [7.686, 1.903, 22.165], [7.967, 1.98, 19.845], [3.85, 7.152, 21.679], [2.719, 10.76, 18.042], [9.064, 8.904, 23.638], [-0.041, 8.954, 19.698], [6.644, 1.908, 16.28], [3.806, 5.406, 23.639], [6.247, 5.402, 23.689], [3.843, 3.659, 21.679], [6.694, 5.556, 18.496], [5.102, 7.153, 23.264], [6.711, 8.966, 18.429], [2.437, 5.404, 22.163], [9.284, 3.598, 19.5], [9.436, 7.18, 19.628], [3.969, 7.19, 19.593], [6.568, 3.653, 21.875], [10.355, 7.153, 23.26], [5.209, 5.448, 19.829], [0.219, 10.804, 17.986], [5.17, 1.966, 19.488], [8.007, 10.459, 18.048], [9.094, 3.652, 21.681], [1.413, 5.353, 18.252], [1.438, 1.889, 18.546], [7.685, 5.403, 22.164], [4.112, 10.652, 19.514], [9.097, 10.651, 21.68], [0.999, 5.403, 23.686], [0.179, 3.48, 17.86], [9.321, 10.682, 19.543], [0.998, 1.902, 23.692], [6.255, 8.904, 23.69], [6.572, 10.652, 21.872], [5.098, 3.653, 23.262], [6.575, 8.556, 16.177], [2.742, 7.072, 17.995], [6.573, 7.154, 21.878], [5.105, 10.651, 23.263], [1.322, 10.653, 21.876], [3.848, 10.65, 21.681], [1.379, 8.675, 16.186], [9.098, 7.154, 21.678], [1.413, 5.482, 16.088], [2.441, 8.904, 22.164], [2.434, 1.903, 22.165], [5.394, 10.434, 17.916], [2.691, 3.568, 18.078], [1.324, 7.155, 21.87], [-0.052, 5.299, 19.712], [10.348, 3.652, 23.264], [5.41, 4.093, 17.64], [7.69, 8.903, 22.166], [1.005, 8.901, 23.687], [5.235, 8.842, 19.852], [0.215, 7.116, 18.057], [4.458, 5.475, 13.291], [6.532, 0.919, 11.454], [10.137, 0.646, 14.201], [9.187, 5.464, 14.005], [5.274, 10.593, 15.282], [8.083, 4.122, 17.617], [0.001, 1.956, 19.935], [5.364, 7.179, 17.898], [2.504, 7.133, 16.067], [9.272, 7.404, 15.95], [6.647, 5.937, 16.128], [0.12, 3.54, 15.322], [4.353, 7.151, 15.342], [6.687, 1.49, 18.279], [0.565, 7.212, 12.525]]}, "run_times": ["melt and quench of 2 cells with the learned potential PET-MAD, 64 runs (160 atoms): 1,938 to 5,224 s each on 4 vCPUs (AMD EPYC, Intel Xeon).", "r²SCAN relaxation, 127 runs (160 atoms): 118 to 1,087 s each on 16 vCPUs (AMD EPYC, Intel Xeon).", "HSE06 single point, 4 runs (160 atoms): 480 to 941 s each on 16 vCPUs (AMD EPYC, Intel Xeon)."]}